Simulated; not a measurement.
{"formula": "CuScO2", "space_group": "P6_3/mmc", "property": "point defect", "of": {"defect": "Mg on Cu's site"}, "method": {"name": "HSE06 supercell at one k-point, with the atoms held where r²SCAN left them after a search in PBEsol, and corrected for its size", "program": "VASP 6.6.1, with our DFT code for the band gap and the permittivities, and pydefect 0.10.1 for the correction", "known_error": "Twenty donors' levels were 0.13 eV from measured ones on average, but the eight deeper than 0.1 eV were 0.3 off and the worst 1.2."}, "notes": ["Charges from +1 to −3 were calculated, in a supercell of 72 atoms whose images lie 9.6 Å apart. There, at one mean-value k-point, away from Γ, VASP relaxed 13 defect structures with PBEsol, and then, with r²SCAN, the best at each charge that the defect held. A relaxation stops, often at its first step in the second functional, once it is predicted to gain under 4 meV more in the first or 8 meV in the second, and that gain is counted. One that runs out of steps may have up to 50 meV left. The size correction (after Kumagai and Oba) uses a static permittivity of 8.0 to 14.7 by axis.", "This Mg has its usual valence at a charge of +1, so at −3 the last electrons may be trapped on the host's atoms beside it. Only the nearest neighbours are listed, so longer bonds may be left out.", "The remaining notes are on the crystal's structure and ground state.", "r²SCAN binds monovalent Cu in oxides too weakly against divalent Cu and the metal, by about 0.1 eV for each Cu atom in our test against measurement. So it makes Cu₂O unstable against CuO and Cu, though the real one is stable.", "r²SCAN puts Cu's and Ag's filled d levels too high, so such a compound's gap is typically 0.8 to 1.5 eV too narrow, and can close."], "caution": "Some of these results are doubtful; see the notes after them.", "values": {"host_band_gap_eV": 3.67, "stable_charges": null, "transition_levels": [{"charges": "+1/0", "above_valence_band_eV": 2.64, "below_conduction_band_eV": 1.03}, {"charges": "0/-1", "above_valence_band_eV": 2.75, "below_conduction_band_eV": 0.92}, {"charges": "-1/-3", "above_valence_band_eV": null, "below_conduction_band_eV": null}]}, "structure": {"cell": {"a": 3.216, "c": 11.351}, "sites": [["Cu", "2c", "1/3", "2/3", 0.25], ["Sc", "2a", 0, 0, 0], ["O", "4f", "1/3", "2/3", 0.0895]], "relaxed_in": "r²SCAN", "starting_structure": "a measured one from the Crystallography Open Database"}, "ground_state": {"method": "r²SCAN", "program": "our DFT code", "energy_above_hull_meV_per_atom": 12, "magnetic_order": "none"}, "notes_on_the_results": {"notes": ["VASP then ran HSE06 on five of the defect's structures and on the perfect cell, with the atoms held. Those are the states that were stable in r²SCAN or might become so, and the hybrid hasn't tested any other charge. The valence-band top is the perfect cell's highest level, moved by r²SCAN's step from its k-point to the true top, and the gap of 3.7 eV is HSE06's by our DFT code.", "The study in r²SCAN has these doubts. At a charge of −3, but for the move of the conduction-band bottom to HSE06's, electrons are bound hardly more deeply than in the perfect crystal, if at all, and may lie on the host. So that charge isn't counted. Whether a charge more negative than −1 is stable isn't known, since that turns on an energy that this method can't give. The hybrid ran only on its structures, so a level beside a charge of −3 isn't settled here either.", "As the Fermi level rises through the gap, the defect's charge seems to go from +1 to 0, then −1, then −3. (+1/0) lies 2.64 eV above the valence-band top and 1.03 eV below the conduction-band bottom. (0/−1) lies 2.75 eV above the valence-band top and 0.92 eV below the conduction-band bottom. (−1/−3) isn't settled, and came out 3.38 eV above the valence-band top and 0.29 eV below the conduction-band bottom. It takes more than one electron at once (negative U), and there the charge −2 lies 0.23 eV higher.", "Counting from the valence-band top, the study from r²SCAN's energies, in the same gap, has (+1/−1) at 2.55 eV; (−1/−3) at 3.18 eV. Not all of that study's levels are settled.", "At a charge of +1, it has 2 O at 1.87 Å, where Cu had 2 O at 1.82 Å. At a charge of 0, with one unpaired electron and 54% of the atoms' spin on two Cu and one Mg, it has 2 O at 1.89 Å, where Cu had 2 O at 1.82 Å, and lies 0.3 Å off the site. At a charge of −1, it has 2 O at 1.90 Å, where Cu had 2 O at 1.82 Å. At a charge of −3, it has 2 O at 1.93 Å, where Cu had 2 O at 1.82 Å.", "That near the conduction-band bottom, and at so high a charge, (−1/−3) may not lie in the gap at all, given the error of the correction for the cell's size.", "The charge 0 is stable by only 0.05 eV, which is within this method's error, so it may not be stable at all. HSE06 often makes so wide a gap too narrow, by a few tenths of an eV or, in the widest, by over 2 eV, so levels may lie further from one edge or both than is given, and one just inside the true gap may be missed."]}, "run_times": {"this_property": ["Our DFT code, r²SCAN single point (8 atoms, 98 k-points): 5 s on 4 vCPUs (AMD EPYC).", "Our DFT code, HSE06 single point with band energies (8 atoms, 98 k-points, bands at 4 k-points): 30 s on 16 vCPUs (AMD EPYC).", "Our DFT code, r²SCAN single point with band energies (8 atoms, 243 k-points, bands at 4 k-points): 5 s on 4 vCPUs (AMD EPYC).", "Our DFT code, r²SCAN DFPT Γ-point phonons, permittivity and Born charges with their ground state (8 atoms, 243 k-points, further k-points of its own for the field's response): 18 s on 16 vCPUs (AMD EPYC).", "pydefect, finite-size charge corrections, 18 runs: 2 to 3 s each on 4 vCPUs, summing to 45 s.", "Its runs, timed or not, include those on the perfect crystal, and the semilocal search for the defect's structures."]}}